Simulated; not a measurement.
{"formula": "ScZrRh", "space_group": "Cmcm", "property": "Bader charges", "method": {"name": "r²SCAN, with Bader's analysis of the density", "program": "our DFT code", "known_error": "In our tests on over 100 crystals, our DFT code's and VASP's mean charges of an element differed by 0.01 e in the median, and by about 0.3 e at most, in perchlorates, where our DFT code's match a calculation with all the electrons."}, "notes": ["A Bader charge is not an oxidation state: in a salt it's usually smaller, and in an alloy it also counts how the atoms share the space.", "Our own script averages the atoms' charges, and gives any maximum of the density on a bond between two like atoms of a non-metal or metalloid to those atoms.", "Electrons between the atoms, as in an electride, count as an atom's unless the density has a maximum there."], "values": {"mean_charges_e": {"Sc": 1.5, "Zr": 0.45, "Rh": -1.95}, "mean_basin_volumes_Å3": {"Sc": 11.3, "Zr": 19.5, "Rh": 26.2}}, "structure": {"cell": {"a": 3.342, "b": 14.271, "c": 4.777}, "sites": [["Sc", "4c", 0, 0.0751, 0.25], ["Zr", "4c", 0, 0.7705, 0.25], ["Rh", "4c", 0, 0.4212, 0.25]], "relaxed_in": "r²SCAN", "starting_structure": "a calculated one from the Alexandria database"}, "ground_state": {"method": "r²SCAN", "program": "our DFT code", "energy_above_hull_meV_per_atom": 67, "magnetic_order": "none"}, "run_times": {"this_property": ["Our DFT code, r²SCAN single point with Bader charges (6 atoms, 864 k-points): 30 s on 4 vCPUs (AMD EPYC)."]}}